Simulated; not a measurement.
{"formula": "C18H15AlCl3P", "space_group": "P-1", "property": "relaxed structure and formation energy", "method": {"name": "r²SCAN+rVV10", "program": "dft", "known_error": "On molecular and organic crystals with hydrogen in our tests, none with a Hubbard U, it put 14 formation energies 0.1 eV per atom below their measured enthalpies, and made volumes 5% too small, on average. Its competing phases and elements may have used any of our builds. Put on one zero, their energies agreed within 0.13 meV per atom in nine of ten, but about one magnetic run in fifty ended in another state."}, "notes": ["The hull is built from a list of measured and predicted phases of these elements, in the same method. Most of those were relaxed by a learned potential and then loosely by DFT, which in a few left the potential's cell as it was.", "The formation energy leaves out zero-point energy, which matters with so much hydrogen.", "The cohesive energy is relative to free atoms, and not to free molecules.", "An organic compound can lie far above the hull and still keep, since its bonds change only over high barriers.", "The groups are judged by their atoms' distances, and leave out bonds to metals.", "A label such as C1 counts that element's sites, in the structure's order.", "Our list of phases has no other structure of this formula, so none was compared.", "In a crystal of molecules, the gap in r²SCAN+rVV10 was typically 35 to 45% narrower than by G₀W₀ in our tests."], "structure": {"cell": {"a": 9.419, "b": 9.871, "c": 10.136, "alpha": 105.75, "beta": 91.43, "gamma": 97.06}, "sites": [["Al", "2i", 0.1701, 0.1605, 0.3498], ["C", "2i", 0.0452, 0.6983, 0.8504], ["C", "2i", 0.0994, 0.7341, 0.9868], ["C", "2i", 0.133, 0.5983, 0.3059], ["C", "2i", 0.138, 0.6709, 0.7434], ["C", "2i", 0.1921, 0.7332, 0.3847], ["C", "2i", 0.2143, 0.4864, 0.284], ["C", "2i", 0.2373, 0.2582, 0.04], ["C", "2i", 0.2461, 0.7428, 0.0155], ["C", "2i", 0.2624, 0.1179, 0.9856], ["C", "2i", 0.2876, 0.3622, 0.9759], ["C", "2i", 0.2836, 0.678, 0.7731], ["C", "2i", 0.3379, 0.082, 0.868], ["C", "2i", 0.3321, 0.7564, 0.4401], ["C", "2i", 0.3381, 0.7148, 0.909], ["C", "2i", 0.3624, 0.3251, 0.858], ["C", "2i", 0.3555, 0.5103, 0.3398], ["C", "2i", 0.3877, 0.1853, 0.8043], ["C", "2i", 0.4144, 0.6451, 0.4168], ["P", "2i", 0.1423, 0.3056, 0.1944], ["H", "2i", 0.0234, 0.5809, 0.2636], ["H", "2i", 0.0283, 0.7572, 0.0702], ["H", "2i", 0.097, 0.6441, 0.6371], ["H", "2i", 0.1276, 0.8193, 0.4028], ["H", "2i", 0.2241, 0.0367, 0.0348], ["H", "2i", 0.2692, 0.4714, 0.0183], ["H", "2i", 0.2883, 0.7723, 0.1214], ["H", "2i", 0.3544, 0.6569, 0.6894], ["H", "2i", 0.3575, 0.9732, 0.8263], ["H", "2i", 0.3777, 0.8614, 0.5018], ["H", "2i", 0.4009, 0.4056, 0.8082], ["H", "2i", 0.4188, 0.4228, 0.3234], ["H", "2i", 0.4466, 0.157, 0.7125], ["H", "2i", 0.4523, 0.7227, 0.9321], ["H", "2i", 0.4756, 0.3364, 0.5413], ["Cl", "2i", -0.0112, 0.0021, 0.3058], ["Cl", "2i", 0.1778, 0.3078, 0.5475], ["Cl", "2i", 0.3701, 0.0802, 0.3116]], "relaxed_in": "r²SCAN+rVV10", "before_relaxation": {"source": "a measured one from the Crystallography Open Database", "space_group": "P-1", "cell": {"a": 9.448, "b": 10.079, "c": 10.315, "alpha": 105.49, "beta": 92.13, "gamma": 95.72}, "sites": [["Al", "2i", 0.1742, 0.1594, 0.3494], ["C", "2i", 0.0454, 0.6985, 0.8456], ["C", "2i", 0.101, 0.7326, 0.9787], ["C", "2i", 0.1349, 0.5907, 0.301], ["C", "2i", 0.1363, 0.6707, 0.7405], ["C", "2i", 0.1954, 0.7228, 0.3729], ["C", "2i", 0.2147, 0.4796, 0.2822], ["C", "2i", 0.2336, 0.2547, 0.0429], ["C", "2i", 0.2469, 0.7391, 0.0066], ["C", "2i", 0.2609, 0.1188, 0.9909], ["C", "2i", 0.2778, 0.3548, 0.9772], ["C", "2i", 0.2813, 0.6763, 0.7693], ["C", "2i", 0.3329, 0.0826, 0.8743], ["C", "2i", 0.3356, 0.7437, 0.4244], ["C", "2i", 0.3369, 0.7108, 0.9021], ["C", "2i", 0.3494, 0.3173, 0.8606], ["C", "2i", 0.3559, 0.5014, 0.3348], ["C", "2i", 0.3768, 0.1819, 0.8093], ["C", "2i", 0.416, 0.6334, 0.4053], ["P", "2i", 0.1427, 0.3027, 0.1971], ["H", "2i", 0.0389, 0.5767, 0.2648], ["H", "2i", 0.0392, 0.7514, 0.0504], ["H", "2i", 0.0988, 0.6481, 0.6496], ["H", "2i", 0.1403, 0.7986, 0.3868], ["H", "2i", 0.2302, 0.0506, 0.0351], ["H", "2i", 0.2588, 0.448, 0.0124], ["H", "2i", 0.285, 0.7628, 0.0974], ["H", "2i", 0.3432, 0.6564, 0.6978], ["H", "2i", 0.3524, 0.9896, 0.8389], ["H", "2i", 0.3768, 0.834, 0.4729], ["H", "2i", 0.3797, 0.385, 0.8158], ["H", "2i", 0.411, 0.4256, 0.3223], ["H", "2i", 0.4258, 0.1567, 0.7291], ["H", "2i", 0.4367, 0.7152, 0.9212], ["H", "2i", 0.4877, 0.3519, 0.5596], ["Cl", "2i", 0.0012, 0.0018, 0.2985], ["Cl", "2i", 0.171, 0.3008, 0.5417], ["Cl", "2i", 0.3766, 0.0861, 0.3183]]}}, "values": {"formation_energy_eV_per_atom": -0.186, "energy_above_hull_meV_per_atom": 146, "cohesive_energy_eV_per_atom": 5.06, "band_gap_eV": 4.13, "gap_is_direct": false, "least_direct_gap_eV": 4.19, "density_g_per_cm3": 1.46, "volume_Å3_per_atom": 11.82, "magnetic_order": "none", "covalent_groups_of_non_metals_per_formula_unit": {"C18H15P": 1}, "dimensions_of_bonding": 0, "is_polar": false, "nearest_neighbours_Å": {"C–H": 1.08, "C–C": 1.39, "C–P": 1.8, "Al–Cl": 2.12}, "neighbours": {"Al": "3 Cl (1 at 2.12, 1 at 2.13 and 1 at 2.14 Å) and 1 P at 2.43 Å [AlCl₃P tetrahedron, angles 103 to 114°]", "C1, C6 and C7": "2 C at 1.39 to 1.40 Å (120° apart) and 1 P at 1.80 to 1.81 Å", "C2, C3, C4, C5, C8, C9, C10, C11, C12, C13, C14, C15, C16, C17 and C18": "1 H at 1.08 to 1.09 Å and 2 C at 1.39 to 1.40 Å (C–C–C 120°)", "P": "3 C (1 at 1.80 and 2 at 1.81 Å) and 1 Al at 2.43 Å", "H1, H2, H3, H4, H5, H6, H7, H8, H9, H10, H11, H12, H13, H14 and H15": "1 C at 1.08 to 1.09 Å", "Cl1, Cl2 and Cl3": "1 Al at 2.12 to 2.14 Å"}, "lowest_mixture_of_other_formulas": [{"formula": "AlC3PH9Cl3", "space_group": "P2_1/m", "share_of_atoms": 0.447, "formation_energy_eV_per_atom": -0.629, "structure_is_from": "the Materials Project"}, {"formula": "C", "share_of_atoms": 0.355}, {"formula": "CH4", "space_group": "I-43m", "share_of_atoms": 0.197, "formation_energy_eV_per_atom": -0.258, "structure_is_from": "the Materials Project"}], "energy_above_that_mixture_meV_per_atom": 146}, "measured": ["Measured at 123 K: a = 9.448 Å, b = 10.079 Å, c = 10.315 Å, α = 105.49°, β = 92.13° and γ = 95.72° (Inorganic Chemistry, 2012; COD 4330868). The relaxed volume is 4.4% smaller. In the measured cell, the relaxed fractional coordinates put every atom but H within 0.19 Å of its measured place, and every H within 0.35 Å. A measured place of H is often rough, above all where it was found with X-rays, which hardly see H and put it too near the atom that it is bonded to."], "notes_on_the_results": {"notes": ["DFT reaches this structure both by itself and after a learned potential has taken the relaxation's first steps. No distortion of lower symmetry was looked for, except any that an order of spins or orbitals brings, so the crystal may be unstable against one.", "The strongest bonds, judged by their lengths, form separate AlC₁₈PH₁₅Cl₃ groups, and the shortest contact between those is H–H at 2.36 Å. Between atoms other than H it is C–Cl at 3.40 Å.", "The formation energy is relative to fcc Al, graphite, black P (measured enthalpies usually start from red P or else from white P, which lies higher), H₂ molecules and Cl₂ molecules.", "No moments survive from a start with parallel spins.", "The band gap is indirect, from a point near k = (−0.28, 0.04, 0.06) to the zone-boundary point k = (0, 0.5, −0.5). The least direct gap lies at a point near k = (−0.26, 0.22, 0.13). Here k is in the reciprocal axes of the conventional cell."]}, "run_times": {"relaxation_and_ground_state": ["The learned potential PET-MAD, first guess at the structure, which DFT may not use (76 atoms): 29 s on 4 vCPUs (Intel Xeon).", "r²SCAN+rVV10 single point, 2 runs (76 atoms, 12 k-points, spin-polarised): 34 to 35 s each on 16 vCPUs (Intel Xeon).", "r²SCAN+rVV10 relaxation, 5 runs (76 atoms): from 19 s (12 k-points, 2 steps) to 82 s (48 k-points, 2 steps) on 16 vCPUs (Intel Xeon), summing to 4.5 min.", "r²SCAN+rVV10 single point with band energies, 3 runs (76 atoms, 12 k-points): from 33 s (bands at 15 k-points) to 65 s (bands at 52 k-points) on 16 vCPUs (Intel Xeon), summing to 2.4 min.", "Together these used 2.2 vCPU-hours."]}}